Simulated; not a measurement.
{"formula": "Sr2CeO4", "space_group": "Pbam", "property": "elastic stiffness", "method": {"name": "r²SCAN, from the stresses under strains of about 1% with the atoms relaxed, at 0 K", "program": "dft", "known_error": "In our tests of r²SCAN on semiconductors and insulators without moments, the bulk modulus was typically 6% from the measured one (167 crystals), and the shear modulus 4%, mostly too high (57)."}, "notes": ["The constants are the independent ones, in Voigt's notation, with x along a and y in the plane of a and b.", "The first three moduli are a polycrystal's, as Hill's means of Reuss's and Voigt's bounds, and they give the sound speeds and the Debye temperature. The hydrostatic bulk modulus is a single crystal's, in the limit of zero pressure. The minimum conductivity is Cahill's estimate of what vibrations alone would carry in the same solid fully disordered, at high temperature, and isn't the crystal's.", "An elastically stable crystal can still have unstable vibrations.", "The remaining notes are on the crystal's structure and ground state.", "The gap in r²SCAN is typically 20 to 30% too narrow, by our tests."], "structure": {"cell": {"a": 6.118, "b": 10.336, "c": 3.617}, "sites": [["Sr", "4g", 0.0637, 0.3207, 0], ["Ce", "2b", 0, 0, 0.5], ["O", "4g", 0.2267, 0.0431, 0], ["O", "4h", 0.1434, 0.8058, 0.5]], "relaxed_in": "r²SCAN", "starting_structure": "a calculated one from the Materials Project"}, "values": {"bulk_modulus_GPa": 103, "shear_modulus_GPa": 50.0, "young_modulus_GPa": 129, "poisson_ratio": 0.29, "elastically_stable": true, "elastic_constants_GPa": {"C11": 198, "C12": 66.6, "C13": 60.0, "C22": 128, "C23": 79.8, "C33": 211, "C44": 62.5, "C55": 36.7, "C66": 50.7}, "density_g_per_cm3": 5.51, "hydrostatic_bulk_modulus_GPa": 101, "bulk_modulus_bounds_GPa": [101, 106], "shear_modulus_bounds_GPa": [48.0, 52.0], "universal_anisotropy_index": 0.46, "bulk_over_shear_modulus": 2.07, "young_moduli_along_x_y_z_GPa": [162, 87.5, 159], "linear_compressibilities_along_x_y_z_per_TPa": [2.71, 5.12, 2.03], "longitudinal_sound_speed_km_per_s": 5.56, "transverse_sound_speed_km_per_s": 3.01, "mean_sound_speed_km_per_s": 3.36, "debye_temperature_K": 395, "minimum_lattice_thermal_conductivity_W_per_m_K": 1.0}, "ground_state": {"method": "r²SCAN", "program": "dft", "energy_above_hull_meV_per_atom": 0, "magnetic_order": "none"}, "run_times": {"this_property": ["r²SCAN relaxation in a fixed cell for the elastic constants, 6 runs (14 atoms, 96 k-points): from 1.9 min to 3.0 min (both of those: 6 steps) on 4 vCPUs, summing to 16 min."]}}